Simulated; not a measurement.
{"formula": "C12H6Br4", "space_group": "C2/c", "property": "band gap under pressure", "method": {"name": "r²SCAN+rVV10, from cells of slightly less and more volume with the shape and atoms relaxed, at 0 K", "program": "dft", "known_error": "In our tests of r²SCAN on nine mostly stiff crystals without moments, the gap's dE/d ln V was on average 1.0 eV from the measured one and its dE/dP 7 meV per GPa, though a soft crystal's error per GPa can be many times that."}, "notes": ["Its molecules, chains or layers are only weakly bound to one another, so the modulus, and any slope per GPa, is rough.", "The remaining notes are on the crystal's structure and ground state.", "In a crystal of molecules, the gap in r²SCAN+rVV10 was typically 35 to 45% narrower than by G₀W₀ in our tests."], "caution": "Some of these results are doubtful; see the notes after them.", "structure": {"cell": {"a": 16.639, "b": 7.196, "c": 11.096, "beta": 110.9}, "sites": [["C", "8f", 0.0073, 0.2175, 0.3195], ["C", "8f", 0.0339, 0.2274, 0.584], ["C", "8f", 0.0449, 0.2753, 0.008], ["C", "8f", 0.059, 0.2722, 0.1387], ["C", "8f", 0.0871, 0.1666, 0.4101], ["C", "8f", 0.0987, 0.1738, 0.5399], ["H", "8f", 0.0451, 0.232, 0.6861], ["H", "8f", 0.1206, 0.3138, 0.2081], ["H", "8f", 0.1389, 0.1209, 0.3796], ["Br", "8f", 0.1366, 0.3448, 0.9538], ["Br", "8f", 0.2065, 0.1065, 0.6649]], "relaxed_in": "r²SCAN+rVV10", "starting_structure": "a measured one from the Crystallography Open Database"}, "values": {"gap_slope_with_pressure_meV_per_GPa": -241, "gap_slope_with_log_volume_eV": 2.54, "least_direct_gap_slope_with_log_volume_eV": 2.52, "hydrostatic_bulk_modulus_GPa": 10.5}, "ground_state": {"method": "r²SCAN+rVV10", "program": "dft", "energy_above_hull_meV_per_atom": 190, "band_gap_eV": 3.28, "magnetic_order": "none"}, "notes_on_the_results": {"notes": ["With 2% less and more volume (steps of 0.02 in ln V), and the shape and atoms relaxed, the pressure changes by +0.23 and −0.19 GPa, which is a bulk modulus of 10.5 GPa. Each 1% of volume changes a by 0.16%, b by 0.62% and c by 0.23%, and the angles too.", "The r²SCAN+rVV10 gap changes by −51 meV when squeezed and by +51 meV when stretched, so dE/d ln V is 2.54 eV and dE/dP is −240.8 meV per GPa.", "The gap stays direct, so the least direct gap has nearly the same slope.", "Its elastic constants didn't settle whether the structure is mechanically stable, and these results are for it with its symmetry kept."]}, "run_times": {"this_property": ["r²SCAN+rVV10 relaxation in a fixed cell, 9 runs (44 atoms, 72 k-points): from 24 s (2 steps) to 58 s (6 steps) on 16 vCPUs (Intel Xeon), summing to 6.1 min.", "r²SCAN+rVV10 single point with band energies, 3 runs (44 atoms, 20 k-points, bands at 29 k-points): 16 to 29 s each on 16 vCPUs (Intel Xeon), summing to 66 s.", "Together these used 1.9 vCPU-hours."]}}